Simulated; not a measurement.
{"formula": "MnFe3Rh4", "space_group": "P4/mmm", "property": "magnetocrystalline anisotropy and orbital moments", "method": {"name": "r²SCAN with spin–orbit coupling, in the projected form, by second variation, summed by tetrahedra", "program": "dft", "known_error": "On 20 ferromagnetic metals in our tests, given their measured structures and orders, it had the measured easy direction for 16 and the anisotropy constant within a factor of two for 10, but another order can reverse its sign. r²SCAN has no unique form for spins that can tilt. On 60 random magnets with small cells, in the DFT code but with smearing, older PAW data and coarser k-meshes, the spin–orbit part in its multicollinear form, which we trust less, differed from the projected form's by a median of 21%, and had the other sign for 6. In the projected form, second variation came within 10% of self-consistent runs for 56 of the 58 of those that had both."}, "notes": ["These values belong to the calculated collinear order, which may well not be the real one, and another order would have others.", "The anisotropy field is 2K/M, the magnetic hardness is √(K/μ₀M²), and the bound on the energy product is for a coercivity as large as that field.", "The anisotropy is for 0 K, and includes the dipolar energy. We haven't tested the orbital moments against measurements.", "An element's sites are numbered as they come in the structure.", "The remaining notes are on the crystal's structure and ground state.", "r²SCAN can give a metal moments that are too large, or that the real one lacks, and can choose the wrong order."], "caution": "The crystal's structure or ground state is in some doubt; see the notes after the results.", "values": {"anisotropy_constant_MJ_per_m3": 0.16, "anisotropy_energy_meV_per_magnetic_atom": 0.027, "easy_axis": "c", "direction_is_clear_of_the_k_point_error": true, "anisotropy_field_T": 0.2, "magnetic_hardness_parameter": 0.23, "bound_on_the_energy_product_kJ_per_m3": 281, "spin_magnetisation_T": 1.96, "orbital_moments_μB": {"spins along c": {"Mn": 0.016, "Fe1": 0.063, "Fe2": 0.07, "Fe3": 0.066, "Rh": 0.064}, "spins along a": {"Mn": 0.016, "Fe1": 0.061, "Fe2": 0.072, "Fe3": 0.068, "Rh": 0.064}}}, "structure": {"cell": {"a": 4.255, "c": 6.019}, "sites": [["Mn", "1a", 0, 0, 0], ["Fe", "1b", 0, 0, 0.5], ["Fe", "1c", 0.5, 0.5, 0], ["Fe", "1d", 0.5, 0.5, 0.5], ["Rh", "4i", 0, 0.5, 0.2546]], "relaxed_in": "r²SCAN", "starting_structure": "a calculated one from the Alexandria database"}, "ground_state": {"method": "r²SCAN", "program": "dft", "energy_above_hull_meV_per_atom": 0, "magnetic_order": "ferromagnetic"}, "notes_on_the_results": {"notes": ["Spin–orbit coupling is added to the collinear state by second variation. In r²SCAN the spin moments within atomic spheres are Mn 3.96, Fe1 3.51, Fe2 3.50, Fe3 3.48, Rh 1.07 μB. The magnetic atoms are taken to be those of Mn, Fe1, Fe2 and Fe3.", "The easy axis is c. Spins at right angles to it, along a, cost 0.0266 meV per magnetic atom more, so K = 0.157 MJ/m³, to within about 0.044 from the k-points and how they are summed.", "In meV per magnetic atom, the energy along a less that along c is made of +0.0233 from spin–orbit coupling in second variation with smearing, +0.0034 from removing the smearing and +0.0000 from the dipolar fields between the atoms (without a sample's shape). Half the change in each element's spin–orbit energy is Mn −0.0006, Fe +0.0068, Rh +0.0174. That splits what two elements cause together equally between them, and would add up to the first part if second order were exact.", "Orbital moments are means over a site's atoms, projected on orthogonalised (Löwdin) atomic orbitals, in second variation, and positive where parallel to the atom's spin.", "The dipolar part is summed over the spin density of the run without spin–orbit coupling. It leaves out each atom's field on itself, taking an atom to be all the points that lie nearest to it.", "In its projected form, r²SCAN sees the spin density only along the direction that is being tested, so a tilt of the spins away from that direction has no exchange field.", "The finest k-mesh has 3,456 points. The directions' energies are summed on it by tetrahedra, which have no smearing but converge more slowly with the k-mesh. The density, the spin and orbital moments and the elements' shares have a Gaussian smearing of 0.1 eV. The PAW data and the cutoff, of 561 eV, are the defaults of the DFT code.", "The remaining notes are on the crystal's structure and ground state.", "The ground state leaves out spin–orbit coupling, which is strong on Rh, and can change or remove the moments, and with them the order and any gap."]}, "run_times": {"this_property": ["r²SCAN single point (8 atoms, 432 k-points, spin-polarised): 12 s on 4 vCPUs (Intel Xeon).", "NumPy and SciPy, dipolar sum over the spin density: 2 s on 4 vCPUs (Intel Xeon).", "r²SCAN single point with force-theorem magnetic anisotropy, continued from the converged state (8 atoms, 432 k-points, 3,456-point k-mesh for the non-self-consistent bands, spin-polarised): 2.0 min on 4 vCPUs (Intel Xeon).", "Together these used 8.9 vCPU-minutes."]}}